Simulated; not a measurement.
{"formula": "CaNpTiO6", "space_group": "P-31c", "property": "relaxed structure and formation energy", "method": {"name": "r²SCAN", "program": "dft", "known_error": "On compounds of Pa to Cm in our tests, with or without rVV10, it missed over 50 measured formation enthalpies by 0.07 to 0.08 eV per atom and 147 volumes by 2.2% on average."}, "notes": ["A learned potential took the relaxation's first steps, and DFT finished it. No distortion of lower symmetry was looked for, except any that an order of spins or orbitals brings, so the crystal may be unstable against one.", "The values with spin–orbit coupling rest on a further run, with no atom moved and the spins started along c. All the others leave it out. With Pa to Cm we haven't tested the coupling's effect on the formation energy against measurement, and it can differ much between functionals and between programs.", "The hull is built from a list of measured and predicted phases of these elements, in the same method. Most of those were relaxed by a learned potential and then loosely by DFT, which in a few left the potential's cell as it was.", "In our tests the cohesive energies of 22 transition metals missed by 0.4 eV per atom on average, and a compound carries its elements' errors in proportion.", "In our tests the cohesive energies of Th to Cm missed by up to 1 eV per atom.", "Our list of phases has no other structure of this formula, so none was compared.", "A partly filled 5f shell has several states in r²SCAN, and a calculation can end in one that is up to 0.1 eV per atom above the lowest, with another gap and another ranking of the magnetic orders.", "The moments on neptunium are the spins alone, without the orbital moment, which opposes the spin and is usually as large or larger. The real moments on neptunium, and their order, may be quite different, or they may vanish.", "Neptunium has no stable isotope, so this crystal is radioactive.", "With spin–orbit coupling a gap in r²SCAN is usually too narrow, so it needn't be nearer the real one than the gap without.", "r²SCAN can choose the wrong magnetic order, or give one to a crystal that really has none."], "caution": "Some of these results are doubtful; see the notes after them.", "structure": {"cell": {"a": 5.376, "c": 9.767}, "sites": [["Ca", "2b", 0, 0, 0], ["Np", "2c", "1/3", "2/3", 0.25], ["Ti", "2d", "2/3", "1/3", 0.25], ["O", "12i", 0.0125, 0.3712, 0.6419]], "relaxed_in": "r²SCAN", "before_relaxation": {"source": "a calculated one from the Alexandria database", "space_group": "P-31c", "cell": {"a": 5.412, "c": 9.931}, "sites": [["Ca", "2b", 0, 0, 0], ["Np", "2c", "1/3", "2/3", 0.25], ["Ti", "2d", "2/3", "1/3", 0.25], ["O", "12i", 0.0116, 0.3708, 0.6425]]}}, "values": {"formation_energy_eV_per_atom": -3.243, "energy_above_hull_meV_per_atom": 34, "cohesive_energy_eV_per_atom": 6.37, "band_gap_eV": 1.94, "gap_is_direct": true, "least_direct_gap_eV": 1.94, "density_g_per_cm3": 5.72, "volume_Å3_per_atom": 13.58, "magnetic_order": "ferromagnetic", "kind_of_order_is_decided_in_this_method": false, "net_moment_μB_per_formula_unit": 1.0, "formation_energy_with_spin_orbit_eV_per_atom": -3.277, "band_gap_with_spin_orbit_eV": 1.71, "dimensions_of_bonding": 3, "is_polar": false, "nearest_neighbours_Å": {"Ti–O": 1.97, "Np–O": 2.06, "Ca–O": 2.4}, "neighbours": {"Ca": "6 O at 2.40 Å [CaO₆ octahedron]", "Np": "6 O at 2.06 Å [NpO₆ octahedron, angles 77 to 96°]", "Ti": "6 O at 1.97 Å [TiO₆ octahedron, angles 81 to 94°]", "O": "1 Ti at 1.97 Å, 1 Np at 2.06 Å and 1 Ca at 2.40 Å"}, "shortest_distances_of_other_pairs_Å": {"Np–Ti": 3.1, "Ca–Np": 3.95, "Ca–Ti": 3.95}, "lowest_mixture_of_other_formulas": [{"formula": "CaNpO4", "space_group": "P2_1/c", "share_of_atoms": 0.667, "formation_energy_eV_per_atom": -3.252, "structure_is_from": "Alexandria"}, {"formula": "TiO2", "space_group": "I4_1/amd", "share_of_atoms": 0.333, "formation_energy_eV_per_atom": -3.326, "structure_is_from": "the Materials Project"}], "energy_above_that_mixture_meV_per_atom": 34}, "notes_on_the_results": {"notes": ["The lowest orders that were compared lie within 1 meV per magnetic atom of each other, so in this method the crystal would order only below about 10 K, if at all, unless other pairs of spins couple more strongly.", "Through its 6 O, Ca shares corners with 6 Np and 6 Ti. Through its 6 O, Np shares edges with 3 Ti, and corners with 6 Ca. Through its 6 O, Ti shares edges with 3 Np, and corners with 6 Ca.", "The formation energy is relative to fcc Ca, α-Np, ω-Ti (lower in r²SCAN than its usual form) and O₂ molecules.", "The TiO₂ in the mixture lies 14 meV per atom below its usual form, which is in space group P4_2/mnm (COD 9001681).", "The magnetic order is undecided, since the lowest states are too close to rank with confidence.", "The band gap is direct, at a point near k = (0.33, 0, 0). Both edges of the gap belong to the majority spin. The valence bands are as high at M, to within 0.01 eV. r²SCAN puts the filled 5f levels of neptunium too high and the empty ones too low, so the real gap may be much wider than r²SCAN's, as it was by 1.5 to 2 eV in our tests of three dioxides. Here k is in the reciprocal axes of the conventional cell."]}, "run_times": {"relaxation_and_ground_state": ["The learned potential PET-OMat, first guess at the structure, which DFT may not use (18 atoms): 8 s on 4 vCPUs (AMD EPYC).", "r²SCAN single point, 6 runs (18 atoms): from 10 s (48 k-points, light settings) to 35 s (100 k-points, spin-polarised, light settings) on 4 vCPUs, summing to 2.5 min.", "r²SCAN single point, 12 runs (spin-polarised): from 17 s (36 atoms, 24 k-points, light settings) to 2.3 min (36 atoms, 48 k-points, light settings) on 16 vCPUs, summing to 8.3 min.", "r²SCAN relaxation (18 atoms, 48 k-points, spin-polarised, 5 steps): 35 s on 16 vCPUs (Intel Xeon).", "r²SCAN single point with band energies, 3 runs (18 atoms, 196 k-points, spin-polarised): from 15 s (bands at 54 k-points) to 33 s (bands at 34 k-points) on 16 vCPUs, summing to 78 s.", "r²SCAN single point with band energies (18 atoms, 32 k-points, bands at 17 k-points, spin-polarised): 62 s on 4 vCPUs (Intel Xeon).", "r²SCAN+SOC single point with band energies, 2 runs (18 atoms, 32 k-points): 76 s (bands at 17 k-points) and 5.5 min (with a search for the band edges over many further k-points) on 16 vCPUs (Intel Xeon).", "Together these used 4.8 vCPU-hours."]}}